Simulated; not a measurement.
{"formula": "SrCo3Ga2", "space_group": "P6/mmm", "property": "optical response and colour of a metal", "method": {"name": "r²SCAN", "program": "dft", "known_error": "In our tests on 21 metals, its reflectance near 633 nm missed the measured one by 4 percentage points in the median, but by 19 to 28 in copper, TiN and AuAl₂, and in an earlier test by 38 in VN."}, "notes": ["The spectrum is that of independent particles, without local fields or spin–orbit coupling. The free electrons' damping isn't calculated, but taken as 0.1 eV. The transitions between bands are smeared by 0.1 eV, and their lifetimes, which would smooth peaks and dips, are left out.", "A reflectance is a flat surface's at normal incidence, and the colour is that of its mirror reflection in daylight. They and ε are means over polarisations. The film is free-standing and has that mean ε, and the sunlight is AM1.5G. The sphere is far smaller than the wavelength, and a value for a range is a mean over photon energy. The dip is the lowest clear local minimum from 390 to 750 nm, and its place is only rough.", "These are the figures of the magnetic order that is given, and can change much with that order. The plasma energy and colour can be far off if the moments are false.", "The lowest plasmon is taken as the first energy at which ε₁ rises through zero with an ε₂ under 2, or under 5 if that zero is sharp. The strongest peak of energy loss can lie far higher. Over 8 eV ε₁ often grazes zero, so the plasmon can be many eV wide, and another zero could have counted. Its energy hasn't been tested against measurement.", "The remaining notes are on the crystal's structure and ground state.", "r²SCAN puts the magnetic metals Cr, Fe and Co too low in energy beside many of their compounds, so one that has been made can seem unstable, most of all where that element is among its competing phases.", "r²SCAN can give a metal moments that are too large, or that the real one lacks, and can choose the wrong order."], "caution": "The crystal's structure or ground state is in some doubt; see the notes after the results.", "values": {"unscreened_plasma_energy_of_free_electrons_eV": 4.1, "least_unscreened_plasma_energy_over_polarisations_eV": 3.56, "polarisation_of_plasmon_and_onset": "along c", "lowest_plasmon_eV": 14.1, "interband_onset_eV": null, "reflectance_percent": {"450 nm": 39, "550 nm": 48, "633 nm": 56, "650 nm": 56}, "permittivity_at_633_nm": {"ε1": -4.6, "ε2": 14}, "dip_in_reflectance": {"wavelength_nm": 440, "reflectance_percent": 38}, "interband_ε2": {"0.5 eV": 37, "0.75 eV": 39, "1 eV": 33, "1.25 eV": 27, "1.5 eV": 19, "2 eV": 13, "3 eV": 10, "5 eV": 6.4}, "plasmonic_quality_−ε1/ε2_at_633_nm": 0.33, "colour_CIELAB": {"L*": 75, "a*": 4, "b*": 10, "C*": 11}, "sunlight_absorbed_by_an_opaque_piece_percent": 44, "daylight_through_a_10_nm_film_percent": 37, "width_of_hyperbolic_range_eV": 0.0, "absorption_of_a_small_sphere_in_water_um2_per_um3": {"400 to 700 nm": 21, "700 to 1350 nm": 6.5}, "mean_interband_ε2_from_800_to_2500_nm": 32}, "structure": {"cell": {"a": 5.444, "c": 3.79}, "sites": [["Sr", "1a", 0, 0, 0], ["Co", "3g", 0.5, 0, 0.5], ["Ga", "2c", "1/3", "2/3", 0]], "relaxed_in": "r²SCAN", "starting_structure": "a calculated one from the Alexandria database"}, "ground_state": {"method": "r²SCAN", "program": "dft", "energy_above_hull_meV_per_atom": 235, "magnetic_order": "ferromagnetic", "kind_of_order_is_decided_in_this_method": false}, "notes_on_the_results": {"notes": ["The free electrons' plasma energy is 4.10 eV (3.6 across c and 5.0 along c). The plasmon is given for light polarised along c, where the crystal conducts best. That polarisation's ε₁ first rises through zero at 0.88 eV, but with an ε₂ of 39 that is too damped to count as a plasmon. The lowest zero that is sharp, or has little loss, is the plasmon at 14.10 eV.", "For light polarised along c, the ε₂ of the transitions between bands is already over 1 at 0.3 eV, the lowest energy that is looked at, so no onset is given. A clear window, in which it stays under 1 just above the plasmon, is looked for only where the plasmon lies under 5 eV.", "At 633 nm, depending on the polarisation, it reflects 53% across c and 61% along c, a contrast of 8 points.", "The absorption of a small sphere of it in water has no strong, clear peak between 0.5 and 5 eV, but rises to 74 μm² per μm³ by 5 eV. The sphere's plasmon needs ε₁ near −3.5 and a small ε₂.", "From 2.60 eV to 4.20 eV, ε₁ is negative for one polarisation and positive for another, and that is the widest of several such stretches. But to count as hyperbolic it has to be larger in size than ε₂ in both, and no such range is 0.05 eV wide. Within that stretch it comes nearest at 3.40 eV, where ε is 2.8 + 9.3i across c and −3.7 + 12i along c.", "The remaining notes are on the crystal's structure and ground state.", "The search of magnetic orders also led to another form, with space group P6/mmm and 16.03 Å³ per atom, which is 5 meV per atom lower, and which the energy above the hull doesn't count.", "The magnetic order is undecided, since the lowest states are too close to rank with confidence."]}, "run_times": {"this_property": ["r²SCAN single point with independent-particle optics (6 atoms, 1,134 k-points, 96 bands, k·p interpolation between the k-points, spin-polarised): 4.2 min on 4 vCPUs (Intel Xeon)."]}}